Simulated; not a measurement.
{"formula": "Ca2PaRh2", "space_group": "C2/c", "property": "relaxed structure and formation energy", "method": {"name": "r²SCAN", "program": "dft", "known_error": "On compounds of Pa to Cm in our tests, with or without rVV10, it missed over 50 measured formation enthalpies by 0.07 to 0.08 eV per atom and 147 volumes by 2.2% on average. Its competing phases and elements may have used any of our builds. Put on one zero, their energies agreed within 0.13 meV per atom in nine of ten, but about one magnetic run in fifty ended in another state."}, "notes": ["The values with spin–orbit coupling rest on a further run, with no atom moved. All the others leave it out. With Pa to Cm we haven't tested the coupling's effect on the formation energy against measurement, and it can differ much between functionals and between programs.", "The hull is built from a list of measured and predicted phases of these elements, in the same method. Most of those were relaxed by a learned potential and then loosely by DFT, which in a few left the potential's cell as it was.", "In our tests the cohesive energies of 22 transition metals missed by 0.4 eV per atom on average, and a compound carries its elements' errors in proportion.", "In our tests the cohesive energies of Th to Cm missed by up to 1 eV per atom.", "The states at the Fermi level are averaged over about 0.1 eV.", "The formation energy is relative to fcc Ca, tetragonal Pa and fcc Rh.", "Our list of phases has no other structure of this formula, so none was compared.", "Few compounds of Pa have been made, so a missing competing phase is likelier than usual.", "Protactinium has no stable isotope, so this crystal is radioactive.", "DFT can miss strong correlation in the 5f bands of protactinium, so the real states at the Fermi level may be quite different."], "values": {"formation_energy_eV_per_atom": -0.62, "energy_above_hull_meV_per_atom": 0, "cohesive_energy_eV_per_atom": 4.9, "band_gap_eV": 0.0, "states_at_fermi_level_per_eV_per_atom": 0.67, "unenhanced_sommerfeld_coefficient_mJ_per_K2_per_mol_of_atoms": 1.57, "density_g_per_cm3": 6.84, "volume_Å3_per_atom": 25.11, "magnetic_order": "none", "formation_energy_with_spin_orbit_eV_per_atom": -0.624, "band_gap_with_spin_orbit_eV": 0.0, "states_at_fermi_level_with_spin_orbit_per_eV_per_atom": 0.68, "dimensions_of_bonding": 3, "is_polar": false, "nearest_neighbours_Å": {"Pa–Rh": 2.47, "Ca–Rh": 3.07}, "neighbours": {"Ca": "6 Rh (4 at 3.07 to 3.13 and 2 at 3.64 to 3.65 Å), 3 Pa (1 at 3.57, 1 at 3.73 and 1 at 3.77 Å) and 7 Ca at 3.67 to 4.06 Å [1 more Pa at 3.97 Å]", "Pa": "4 Rh (2 at 2.47 and 2 at 2.72 Å), 6 Ca (2 at 3.57, 2 at 3.73 and 2 at 3.77 Å) and 2 Pa at 3.69 Å", "Rh": "2 Pa at 2.47 and 2.72 Å, 1 Rh at 2.71 Å and 6 Ca (4 at 3.07 to 3.13 and 2 at 3.64 to 3.65 Å)"}, "lowest_mixture_of_other_formulas": [{"formula": "CaPaRh2", "space_group": "P2_1/m", "share_of_atoms": 0.8, "formation_energy_eV_per_atom": -0.762, "structure_is_by_analogy": true}, {"formula": "Ca", "share_of_atoms": 0.2}], "energy_above_that_mixture_meV_per_atom": -10}, "structure": {"cell": {"a": 10.899, "b": 6.501, "c": 7.146, "beta": 97.35}, "sites": [["Ca", "8f", 0.1524, 0.1072, 0.1461], ["Pa", "4e", 0, 0.5711, 0.25], ["Rh", "8f", 0.1433, 0.3509, 0.5186]], "relaxed_in": "r²SCAN", "before_relaxation": {"source": "a calculated one from the Alexandria database", "space_group": "C2/c", "cell": {"a": 11.102, "b": 6.431, "c": 7.183, "beta": 98.51}, "sites": [["Ca", "8f", 0.1524, 0.1066, 0.145], ["Pa", "4e", 0, 0.5694, 0.25], ["Rh", "8f", 0.1448, 0.3564, 0.5141]]}}, "notes_on_the_results": {"notes": ["DFT reaches this structure both by itself and after a learned potential has taken the relaxation's first steps. No distortion of lower symmetry was looked for, except any that an order of spins or orbitals brings, so the crystal may be unstable against one.", "The relaxed crystal is itself among the listed phases, one from Alexandria.", "No lower state came from starting with parallel or opposed spins."]}, "run_times": {"relaxation_and_ground_state": ["The learned potential PET-MAD, first guess at the structure, which DFT may not use (10 atoms): 16 s on 4 vCPUs (AMD EPYC).", "r²SCAN single point, 4 runs (10 atoms): from 25 s (144 k-points, light settings) to 46 s (36 k-points, spin-polarised) on 4 vCPUs (Intel Xeon), summing to 2.4 min.", "r²SCAN single point, 9 runs: from 15 s (10 atoms, 144 k-points, spin-polarised, light settings) to 43 s (20 atoms, 72 k-points, spin-polarised, light settings) on 16 vCPUs (Intel Xeon), summing to 4.0 min.", "r²SCAN relaxation, 2 runs (10 atoms): 22 s (180 k-points, 8 steps) and 27 s (72 k-points, spin-polarised, 6 steps) on 16 vCPUs (Intel Xeon).", "r²SCAN single point with band energies (10 atoms, 180 k-points, bands at 253 k-points): 23 s on 16 vCPUs (Intel Xeon).", "r²SCAN single point with density of states (10 atoms, 84 k-points, 672-point k-mesh for the density of states): 17 s on 16 vCPUs (Intel Xeon).", "r²SCAN+SOC single point with density of states (10 atoms, 84 k-points, 672-point k-mesh for the density of states): 75 s on 16 vCPUs (Intel Xeon).", "Together these used 2.0 vCPU-hours."]}}